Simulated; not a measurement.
{"formula": "CoPt3", "space_group": "Pm-3m", "property": "relaxed structure and ground state", "method": {"name": "BLYP", "program": "dft", "in_general": "The crystal is relaxed with density functional theory in a plane-wave PAW code, using BLYP, a GGA functional, with spin. DFT starts from a learned potential's guess (PET-MAD or PET-OMat) where that lies near the starting structure, and from the starting structure too where the guess goes far. A few collinear magnetic orders are tried wherever a moment survives, and the relaxation keeps the starting symmetry unless such an order lowers it. All this is at 0 K, for perfectly ordered crystals, without zero-point energy, spin–orbit coupling, a Hubbard U or long-range dispersion forces."}, "structure": {"cell": {"a": 3.963}, "sites": [["Co", "1a", 0, 0, 0], ["Pt", "3c", 0, 0.5, 0.5]], "relaxed_in": "BLYP", "starting_structure": "a measured one from the Crystallography Open Database", "before_relaxation": {"space_group": "Pm-3m", "cell": {"a": 3.831}, "sites": [["Co", "1a", 0, 0, 0], ["Pt", "3c", 0, 0.5, 0.5]]}}, "values": {"volume_Å3_per_atom": 15.56, "density_g_per_cm3": 17.19, "formation_energy_eV_per_atom": -0.064, "band_gap_eV": 0.0, "magnetic_order": "antiferromagnetic", "net_spin_moment_μB_per_formula_unit": 0.0, "largest_atomic_spin_moment_μB": 2.12}, "measured": ["Measured at an unlisted temperature: a = 3.831 Å (Geisler and Martin, Journal of Applied Physics 23, 375, 1952; COD 1524398). The relaxed volume is 10.7% larger."], "notes_on_the_results": {"notes": ["Relaxed CoPt₃: space group Pm-3m, 4 atoms in the primitive cell, 15.56 Å³ per atom, 17.19 g/cm³", "Neighbours: Co has 12 Pt at 2.80 Å [cuboctahedron]. Pt has 4 Co at 2.80 Å and 8 Pt at 2.80 Å [cuboctahedron]. The shortest Co–Co distance is 3.96 Å.", "Formation energy: −0.064 eV per atom, from ferromagnetic hcp Co (space group P6_3/mmc) and fcc Pt (space group Fm-3m).", "Magnetism: undecided, since the lowest states are too close to rank with confidence. One has a net moment of 2.9 μB per formula unit, and the results here are for another, which is antiferromagnetic, with no net moment. Spins are opposed in 1/3 of the Co–Co pairs at 3.96 Å and in 2/3 at 5.60 Å. The spins form alternating (100) layers, 4.0 Å apart. The moments within atomic spheres, whose radii are about 0.4 of each atom's shortest bond and so grow with it, are Co ±2.12; Pt ±0.11 and 0.00 μB.", "This is the lowest state found from seven collinear starts. On the structure relaxed from parallel spins, rougher runs with fewer k-points give the states these energies in meV per Co, by the share of Co–Co pairs that are opposed: this order (1/3 at 3.96 Å and 2/3 at 5.60 Å), −4.0; parallel, 0; 1/3 at 3.96 Å and half at 5.60 Å, +22; all at 3.96 Å and none at 5.60 Å, +34. With each relaxed and with the full k-points, this state lies 2.1 meV per Co below parallel spins. The list leaves out further states, from +43 up.", "This order strains the crystal by up to 0.4%, which is averaged out in the structure above.", "Band gap (BLYP): none, so it is a metal. The density of states at the Fermi level, averaged over about 0.1 eV, is 1.49 per eV per atom."]}, "run_times": {"this_calculation": ["BLYP single point, 9 runs: from 4 s (4 atoms, 500 k-points, light settings) to 10 s (8 atoms, 432 k-points, spin-polarised, light settings) on 4 vCPUs (Intel Xeon), summing to 58 s.", "BLYP single point, 2 runs (spin-polarised): 12 s (16 atoms, 216 k-points, light settings) and 19 s (8 atoms, 1,728 k-points) on 16 vCPUs (Intel Xeon).", "BLYP relaxation, 2 runs (4 atoms, spin-polarised): 12 s (686 k-points, 6 steps) and 16 s (3,456 k-points, 4 steps) on 4 vCPUs (Intel Xeon).", "BLYP relaxation (8 atoms, 1,728 k-points, spin-polarised, 4 steps): 15 s on 16 vCPUs (AMD EPYC).", "BLYP single point (4 atoms, 500 k-points, spin-polarised, light settings): 5 s on 4 vCPUs (Intel Xeon).", "BLYP single point with band energies (8 atoms, 1,728 k-points, bands at 178 k-points, spin-polarised): 23 s on 16 vCPUs (Intel Xeon).", "Together these used 24 vCPU-minutes."]}}